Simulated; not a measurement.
{"what": "Modifying a surface, as before an etch: added N, on bare Ir(111)", "coverage": "3 N atoms in the cell, which is 3.9 per nm², or 1/4 for each (1×1) cell of the unreconstructed face", "series": "The coverage changes, through 1, 3, 4, 6, 9 and 12 in the cell.", "method": "Plane-wave PAW DFT in our DFT code, with a smooth cutoff centred on 570 eV, a shifted 4×4 mesh, a dipole correction, and Gaussian smearing of 0.2 eV, extrapolated to zero. Slabs and gases were relaxed in r²SCAN+rVV10. RPBE and rev-vdW-DF2 are single points on the r²SCAN+rVV10 structures and lattice, and of those only rev-vdW-DF2 has dispersion. The cell keeps the untreated lattice, so a modified layer can be strained. Energies have no zero-point, thermal or spin–orbit terms, and none is a barrier. Each slab's energy had a search for lower electronic states, spin-polarised ones included. Each gas is the lowest of a few shapes, in each functional's own lowest spin, which needn't be the measured ground state.", "starting_surface": "Ir₆₀, over 76.4 Å². The slab was cut from the bulk crystal, with 5 atomic layers. The lowest 2 are held at the bulk's places.", "search": "Basin hopping with short anneals, on the learned potentials PET-MAD-XS and PET-MAD-S (1.6), which have no spin, tried 7,965 structures, with the added atoms on the surface, in its bonds and beneath it. The lowest structures with other added elements were also tried here, first on a learned potential. The surface's own atoms could move, but none was added or lost. A structure didn't count if a molecule had come off, if two like added atoms had bonded, if one lay among the held atoms, or if it stood over 6 Å above the starting top. DFT calculated 16 of them and relaxed 6, with PET-MAD-S choosing the optimiser's steps. DFT ranked them without spin, apart from the few that had a search for lower states. The lowest in this cell needn't be the real surface's form, nor one that it can reach.", "known_errors": "This kind's check against measurements passed for structures, and missed for energies and levels. In r²SCAN+rVV10, 25 bond lengths of adatoms on metals, Si and Ge were off by a mean 1.3% (0.03 Å), and the commonest site was right in all 30 layers, though for I on Ni(100) the lowest structure was a rebuilt one, and not the measured overlayer. It overbound H, O, Cl and I on metals by a mean 12% of the bond to the free atom (0.41 eV in 14 cases, against a mark of 8%), and by 28% in the four with a halogen. On those 14, rev-vdW-DF2 erred by 12% and RPBE by 5%. They take the lowest calculated coverage, which can be below the measured one. In r²SCAN+rVV10, eight changes of a work function, ionisation energy or electron affinity were off by a mean 38% (0.51 eV, against a mark of 25%), and 11 of 12 measured signs were right. The largest error was 87% (2.6 eV), for O on diamond, where the search found a rebuilt layer that the real surface needn't have. Against nine measured enthalpies of reactions among main-group gases, the bare electronic energies were off by a mean 2% (0.16 eV) in r²SCAN+rVV10, 8% in RPBE, 5% in rev-vdW-DF2 and 2% in HSE06. Against four of tungsten's fluorides, which also lack spin–orbit coupling, r²SCAN+rVV10 overbound by a mean 7% (0.9 eV). Removal energies haven't been checked against measurements, and aren't etch rates. They can jump by several eV between coverages, with how well the hole heals. Of about 1,600 whose remaining atoms another calculation also reached, a fifth were over 10% lower with the rest in its lowest known form. RPBE's removal energies can be far below the others'. In one test each on Si, TiN and HfO₂, relaxing the slabs in RPBE at its own volume raised them by 1, 5 and 19% (up to 0.65 eV), which closed under a fifth of that difference. A second search, twice as hard and from another seed, ended over 0.05 eV a cell above or below the first in 3 of 78 plain overlayers, and in 33 of 76 rebuilt layers. Those 33 differed by a median 3% of the mean reaction energy (0.04 eV), and four by over 10%. On the same structures and one k-point, VASP differed from our DFT code by a mean 0.7% in both 173 reaction energies (0.01 eV) and 100 removal energies (0.03 eV).", "lowest_structure_in_r²SCAN+rVV10": "The added atoms lie on the surface, and break none of its back bonds.", "reaction_energies_eV (negative is downhill)": [{"reaction": "1/2 N₂(g) → N(surface)", "mean_from_the_starting_surface": {"r²SCAN+rVV10": -0.25, "RPBE": 0.26, "rev-vdW-DF2": -0.16}, "methods_on_its_sign": "they disagree, though the two with dispersion agree", "mean_from_1_to_3_in_the_cell": {"r²SCAN+rVV10": -0.18, "RPBE": 0.31, "rev-vdW-DF2": -0.1}}, {"reaction": "N(g) → N(surface)", "mean_from_the_starting_surface": {"r²SCAN+rVV10": -5.04, "RPBE": -4.8, "rev-vdW-DF2": -5.32}, "methods_on_its_sign": "they agree"}, {"reaction": "NH₃(g) → N(surface) + 3/2 H₂(g)", "mean_from_the_starting_surface": {"r²SCAN+rVV10": 0.75, "RPBE": 1.06, "rev-vdW-DF2": 0.68}, "methods_on_its_sign": "they agree"}], "taking_off_an_atom": {"about": "The energy to take one atom of the surface into the gas, alone or with ligands from within 5 Å. PET-MAD-S ranked up to 12 unlike atoms that have enough within that reach, mostly with only their own and the nearest others, and DFT relaxed what the easiest of those left behind. That had no further search, so each value is an upper bound on its reaction's energy in this cell. A lone atom was taken from a modified site. Bonds and moves are net changes, since a like atom can drop into the hole. Only these products were tried.", "from_this_surface": [{"leaves_as": "Ir(g)", "its_unpaired_electrons_in_r²SCAN+rVV10": 3, "energy_eV": {"r²SCAN+rVV10": 8.73, "RPBE": 7.39, "rev-vdW-DF2": 8.76}, "methods_on_the_sign": "they agree", "bonds_cut": {"Ir–Ir": 9, "Ir–N": 1}, "atoms_tried": 4, "largest_move_of_the_rest_Å": 0.41}], "from_the_starting_surface": [{"leaves_as": "Ir(g)", "its_unpaired_electrons_in_r²SCAN+rVV10": 3, "energy_eV": {"r²SCAN+rVV10": 9.39, "RPBE": 8.04, "rev-vdW-DF2": 9.35}, "methods_on_the_sign": "they agree", "bonds_cut": {"Ir–Ir": 9}, "atoms_tried": 1, "largest_move_of_the_rest_Å": 0.05}]}, "the_modified_layer": {"about": "All in r²SCAN+rVV10, as means over each group. For the surface's own atoms, two numbers are the values before and after the modification. Bonds are judged by distance. A back bond joins two of the starting surface's atoms, other than H and terminal groups, and counts as broken once it's 25% longer or another atom has gone into it. ICOHP (more negative for a stronger covalent bond, and not a bond energy) and the bond order ICOBI come from our DFT code's own, still provisional projection, and compare only between bonds of the same elements. Bader's charges are left out where their basins are in doubt. Löwdin's depend on the projection, and show only trends.", "added_atoms": [{"atoms": "2 N, bonded to 3 Ir, in an hcp hollow", "height_over_those_Å": 1.1, "Bader_charge_e": -0.77, "Löwdin_charge_e": -0.6, "N–Ir": {"length_Å": 1.944, "ICOHP_eV": -5.09, "ICOBI": 0.72}}, {"atoms": "1 N, bonded to 3 Ir, in an fcc hollow", "height_over_those_Å": 1.19, "Bader_charge_e": -0.75, "Löwdin_charge_e": -0.61, "N–Ir": {"length_Å": 1.958, "ICOHP_eV": -4.9, "ICOBI": 0.71}}], "lowest_and_highest_added_atom_over_the_starting_top_Å": [1.15, 1.29], "mean_distance_to_the_nearest_like_added_atom_Å": {"N": 4.17}, "the_surface's_atoms": [{"atoms": "9 Ir, bonded to 1 N of the added atoms", "rise_Å": 0.07, "Bader_charge_e": [-0.07, 0.22], "change_of_Löwdin_charge_e": 0.21, "back_bonds_an_atom": {"before": 9.0, "kept": 9.0}, "kept_back_bonds": {"to": "Ir", "length_Å": [2.699, 2.729], "ICOHP_eV": [-1.53, -1.32], "ICOBI": [0.277, 0.237]}}], "broken_back_bonds_in_the_cell": 0}, "levels_eV": {"work_function_before_and_after": {"r²SCAN+rVV10": [5.65, 5.88], "RPBE": [5.36, 5.57], "rev-vdW-DF2": [5.77, 5.97]}, "its_change": {"r²SCAN+rVV10": 0.23, "RPBE": 0.21, "rev-vdW-DF2": 0.2}}, "other_structures": {"others_that_r²SCAN+rVV10_relaxed_to_within_0.01_to_0.2_eV_a_cell": 3, "some_with_other_sites_or_bonds (which needn't be the next lowest)": [{"r²SCAN+rVV10_energy_above_this_one_eV_a_cell": 0.14, "added_atoms": "2 N bonded to 3 Ir, in an fcc hollow; 1 N bonded to 3 Ir, in an hcp hollow. Broken bonds of the surface's own: 0."}]}, "structure": {"about": "Relaxed in r²SCAN+rVV10, in Cartesian Å, and without its 36 deepest atoms.", "cell": [[9.391, 0.0, 0.0], [-4.695, 8.133, 0.0], [0.0, 0.0, 28.0]], "added": ["N 7.04 1.36 12.09", "N 0.78 4.11 11.95", "N 3.09 0.03 11.95"], "others": ["Ir 6.26 2.71 10.91", "Ir 6.29 0.00 10.90", "Ir 8.60 1.34 10.90", "Ir 1.60 5.50 10.86", "Ir -0.82 4.11 10.86", "Ir 3.90 1.42 10.86", "Ir 1.48 0.01 10.86", "Ir -0.78 6.79 10.85", "Ir 1.55 2.72 10.85", "Ir 3.95 6.72 10.80", "Ir 6.24 5.38 10.78", "Ir 3.96 4.06 10.78", "Ir 3.11 2.71 8.64", "Ir -1.56 5.44 8.64", "Ir 0.79 1.37 8.63", "Ir 0.77 6.78 8.63", "Ir -3.90 6.78 8.63", "Ir 3.12 5.42 8.63", "Ir -1.55 2.71 8.63", "Ir 5.47 1.35 8.63", "Ir 3.13 8.13 8.60", "Ir 5.48 4.06 8.59", "Ir 0.78 4.07 8.56", "Ir 3.13 0.01 8.56"]}, "run_times": ["r²SCAN+rVV10 relaxation of the starting surface in our DFT code, with other functionals' single points (60 atoms): 1,848 s on 16 vCPUs (AMD EPYC).", "r²SCAN+rVV10 relaxations of a gas in our DFT code, with other functionals' single points, 5 runs (1 to 4 atoms): 29 to 1,211 s each on 8 vCPUs (AMD EPYC, Intel Xeon).", "relaxations with the treatment undone, on the learned potential PET-MAD-S (1.6): 39 s on 32 vCPUs (AMD EPYC 9755).", "r²SCAN+rVV10 relaxations of the surfaces that products leave behind, in our DFT code, with other functionals' single points, 2 runs (59 to 62 atoms): 1,038 to 1,747 s each on 32 vCPUs (AMD EPYC, Intel Xeon).", "basin hopping on the learned potentials PET-MAD-XS and PET-MAD-S (1.6), 2 runs (63 atoms): 554 to 647 s each on 16 vCPUs (Intel Xeon).", "r²SCAN+rVV10 relaxations of a coverage's candidates in our DFT code, with other functionals' single points (63 atoms): 2,606 s on 32 vCPUs (AMD EPYC).", "relaxations with a learned potential, and not DFT (63 atoms): 1 s on one shared H100."]}